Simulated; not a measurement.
{"formula": "Nb4C2AsS", "space_group": "P-6m2", "property": "relaxed structure and formation energy", "method": {"name": "r²SCAN", "program": "dft", "known_error": "On compounds other than oxides and halides in our tests, it missed measured formation enthalpies by 0.06 eV per atom and volumes by 1.6% on average. Its competing phases and elements may have used any of our builds. Put on one zero, their energies agreed within 0.13 meV per atom in nine of ten, but about one magnetic run in fifty ended in another state."}, "notes": ["A learned potential took the relaxation's first steps, and DFT finished it. No distortion of lower symmetry was looked for, except any that an order of spins or orbitals brings, so the crystal may be unstable against one.", "The hull is built from a list of measured and predicted phases of these elements, in the same method. Most of those were relaxed by a learned potential and then loosely by DFT, which in a few left the potential's cell as it was.", "In our tests the cohesive energies of 22 transition metals missed by 0.4 eV per atom on average, and a compound carries its elements' errors in proportion.", "The states at the Fermi level are averaged over about 0.1 eV.", "A label such as Nb1 counts that element's sites, in the structure's order.", "Our list of phases has no other structure of this formula, so none was compared."], "structure": {"cell": {"a": 3.337, "c": 11.679}, "sites": [["Nb", "2g", 0, 0, 0.3479], ["Nb", "2h", "1/3", "2/3", 0.1591], ["C", "2i", "2/3", "1/3", 0.2543], ["As", "1a", 0, 0, 0], ["S", "1d", "1/3", "2/3", 0.5]], "relaxed_in": "r²SCAN", "before_relaxation": {"source": "a calculated one from the Open Quantum Materials Database", "space_group": "P-6m2", "cell": {"a": 3.326, "c": 11.897}, "sites": [["Nb", "2g", 0, 0, 0.3494], ["Nb", "2h", "1/3", "2/3", 0.1594], ["C", "2i", "2/3", "1/3", 0.2544], ["As", "1a", 0, 0, 0], ["S", "1d", "1/3", "2/3", 0.5]]}}, "values": {"formation_energy_eV_per_atom": -0.842, "energy_above_hull_meV_per_atom": 22, "cohesive_energy_eV_per_atom": 6.69, "band_gap_eV": 0.0, "states_at_fermi_level_per_eV_per_atom": 0.37, "unenhanced_sommerfeld_coefficient_mJ_per_K2_per_mol_of_atoms": 0.88, "density_g_per_cm3": 7.41, "volume_Å3_per_atom": 14.08, "magnetic_order": "none", "dimensions_of_bonding": 3, "is_polar": false, "nearest_neighbours_Å": {"Nb–C": 2.22, "Nb–S": 2.62, "Nb–As": 2.68}, "neighbours": {"Nb1": "3 C at 2.22 Å, 3 S at 2.62 Å and 10 Nb (3 at 2.93, 6 at 3.34 and 1 at 3.55 Å) [NbC₃S₃ octahedron, angles 79 to 98°]", "Nb2": "3 C at 2.22 Å, 3 As at 2.68 Å and 9 Nb (3 at 2.93 and 6 at 3.34 Å) [NbC₃As₃ octahedron, angles 77 to 97°]", "C": "6 Nb at 2.22 Å", "As": "6 Nb at 2.68 Å", "S": "6 Nb at 2.62 Å"}, "lowest_mixture_of_other_formulas": [{"formula": "Nb6C5", "space_group": "P3_112", "share_of_atoms": 0.412, "formation_energy_eV_per_atom": -0.702, "structure_is_by_analogy": true}, {"formula": "Nb3CAs2", "space_group": "P6_3/mmc", "share_of_atoms": 0.375, "formation_energy_eV_per_atom": -0.782, "structure_is_from": "our own calculations"}, {"formula": "Nb2S3", "space_group": "P6_322", "share_of_atoms": 0.125, "formation_energy_eV_per_atom": -1.341, "structure_is_from": "our own calculations"}, {"formula": "Nb3S4", "space_group": "P6_3/m", "share_of_atoms": 0.087, "formation_energy_eV_per_atom": -1.303, "structure_is_from": "the Materials Project"}], "energy_above_that_mixture_meV_per_atom": 22}, "notes_on_the_results": {"notes": ["Through its 3 C and 3 S, Nb1 shares a face with 1 Nb, edges with 9 Nb, and corners with 9 Nb (Nb–C/S–Nb 137 to 180°). Through its 3 C and 3 As, Nb2 shares a face with 1 Nb, edges with 9 Nb, and corners with 9 Nb (Nb–C/As–Nb 138 to 180°).", "The formation energy is relative to bcc Nb, graphite, black As (not its usual form) and orthorhombic S₈.", "No lower state came from starting with parallel or opposed spins."]}, "run_times": {"relaxation_and_ground_state": ["The learned potential PET-MAD, first guess at the structure, which DFT may not use (8 atoms): 13 s on 4 vCPUs (AMD EPYC).", "r²SCAN single point, 11 runs: from 6 s (8 atoms, 363 k-points, light settings) to 25 s (16 atoms, 242 k-points, spin-polarised, light settings) on 4 vCPUs, summing to 1.9 min.", "r²SCAN single point, 2 runs (16 atoms, spin-polarised, light settings): 13 s (162 k-points) and 19 s (288 k-points) on 16 vCPUs (AMD EPYC).", "r²SCAN relaxation (8 atoms, 484 k-points, 5 steps): 15 s on 4 vCPUs (AMD EPYC).", "r²SCAN relaxation (8 atoms, 1,125 k-points, 5 steps): 12 s on 16 vCPUs (AMD EPYC).", "r²SCAN single point with band energies (8 atoms, 576 k-points, bands at 184 k-points): 21 s on 4 vCPUs (AMD EPYC).", "Together these used 23 vCPU-minutes."]}}